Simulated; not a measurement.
{"material": "amorphous Sn₇₃W₁₄Zn₁₃ oxide", "family": "amorphous oxide semiconductors", "design": {"base": "Sn", "second": "Zn", "second_percent": 13, "third": "W", "third_percent": 14, "fourth": null, "fourth_percent": 0}, "nominal_atomic_percent": {"O": 66.78, "Sn": 24.25, "W": 4.65, "Zn": 4.32}, "method": "One cell of this glass, which learned potentials quenched from the melt and DFT then relaxed. One cell's values scatter about the glass's. Springs kept the hot anions from pairing. So fast a quench leaves more disorder than a real glass has, and the composition may really crystallise or unmix. VASP then calculated the cells in r²SCAN+rVV10 at one k-point, without spin. A cell counts as relaxed if no force is over 0.15 eV/Å. A learned potential proposes how the ions follow a strain or a field, and directions in which it slides are pinned. That can leave one cell's modulus a fifth too high. The moduli are Voigt's averages, an upper bound. Neighbours are counted within 1.32 times the cation's usual distance to its three nearest anions, and their means are over the cations. The mean bond length averages each kind of bond's median. The formation energy is from the elements' crystals and molecules, whose runs had their own cutoff and k-meshes, with no correction. The electrons' responses are plain r²SCAN's. The spectrum is of independent electrons on a finer mesh, with the empty bands raised by HSE06's shift. Tauc's line is fitted where α is 30,000 to 200,000 per cm, and no gap is given where it ends well below the cells' lowest transitions. The index is at 633 nm, from ε∞ in a finite field, with that spectrum's dispersion.", "check_against_measurements": {"summary": "Against measurements on dense films and bulk glasses of oxides and oxynitrides, this method's mean error, and its root-mean-square error in a change, were: density 1% low and 5% (45 cases); Young's modulus 18% low and 21% (29 cases); index 1% high and 3% (34 cases); dielectric constant κ 3% low and 37% (76 cases); Tauc gap 13% low and 23% (31 cases, and 1 with no value). Over amorphous materials of all sorts, they were 1% high and 2% for 50 bond lengths, and 1% high and 13% for 53 coordination numbers. No formation energy or thermal conductivity was compared.", "properties": {"density": {"bar": "met", "least_change_taken_as_resolved": "12%"}, "Young's modulus": {"bar": "missed, with an error in a change of 21% (23% among films), against a bar of 11% and 64% for predicting no change", "least_change_taken_as_resolved": "26%"}, "refractive index": {"bar": "missed, with an error in a change of 4.1% among films, against a bar of 3.5% and 19% for predicting no change", "least_change_taken_as_resolved": "7%"}, "dielectric constant κ": {"bar": "missed, with an error in a change of 37% (45% among films), against a bar of 15% and 90% for predicting no change", "least_change_taken_as_resolved": "57%"}, "mean bond length": {"bar": "missed, with an error in a change of 2.7% among films, against a bar of 2% and 22% for predicting no change", "least_change_taken_as_resolved": "4%"}, "mean coordination number": {"bar": "missed, with an error in a change of 13% (15% among films), against a bar of 10% and 69% for predicting no change", "least_change_taken_as_resolved": "17%"}}}, "atoms_in_the_cell": {"O": 67, "Sn": 25, "W": 4, "Zn": 5}, "density_g_per_cm3": 6.452, "youngs_modulus_gpa": 96.22, "mean_coordination": 5.5, "mean_bond_length_angstrom": 2.021, "formation_energy_ev_per_atom": -1.78, "bulk_modulus_gpa": 83.766, "shear_modulus_gpa": 36.766, "failures": [], "structure_from_the_learned_potential": {"cubic_cell_side_angstrom": 10.999, "positions_angstrom": {"O": [[3.81, 0.833, 6.633], [9.819, 6.308, 9.129], [1.259, 6.512, 2.447], [5.252, 2.834, 0.056], [0.278, 9.354, 2.385], [4.602, 9.288, 8.118], [2.011, 9.307, 8.987], [2.782, 8.738, 4.005], [3.622, 0.749, 3.976], [6.786, 10.217, 6.973], [10.108, 3.133, 7.775], [6.57, 1.323, 8.97], [0.424, 7.814, 10.93], [5.521, 9.727, 2.637], [0.671, 0.976, 8.769], [0.54, 0.838, 3.101], [9.275, 1.846, 1.902], [2.14, 5.728, 0.102], [6.767, 6.659, 10.006], [3.921, 7.295, 1.861], [6.529, 4.707, 5.67], [6.776, 0.611, 1.307], [9.206, 6.928, 3.958], [4.871, 9.107, 5.351], [5.913, 2.767, 2.935], [6.569, 7.343, 3.996], [9.52, 5.353, 5.98], [0.039, 3.758, 2.977], [10.783, 4.072, 0.042], [3.902, 6.278, 4.321], [8.689, 3.053, 4.254], [10.241, 9.147, 8.354], [8.095, 3.904, 0.184], [0.272, 6.897, 7.022], [5.536, 9.848, 10.637], [2.667, 3.745, 2.099], [8.45, 9.515, 10.665], [0.311, 8.162, 4.849], [1.683, 5.287, 5.372], [3.565, 4.407, 7.496], [2.224, 6.682, 8.7], [1.409, 1.736, 0.513], [1.045, 2.733, 5.875], [5.029, 6.741, 7.14], [6.488, 7.594, 1.467], [3.829, 7.877, 10.406], [2.51, 3.346, 9.951], [6.725, 0.84, 4.437], [1.072, 4.396, 8.465], [1.268, 10.712, 5.685], [4.085, 0.909, 1.309], [9.247, 0.617, 7.482], [9.206, 9.431, 5.318], [4.422, 5.273, 9.895], [10.732, 10.462, 0.137], [3.792, 0.445, 9.694], [7.709, 4.354, 8.597], [4.326, 3.557, 4.867], [9.353, 1.704, 9.922], [9.033, 6.778, 1.084], [5.168, 5.073, 1.57], [7.228, 2.013, 6.577], [8.438, 8.959, 2.365], [2.571, 9.656, 0.683], [9.755, 0.801, 4.724], [7.807, 7.367, 6.804], [7.584, 5.125, 2.636]], "Sn": [[8.154, 0.12, 5.843], [0.983, 4.714, 1.451], [8.257, 2.432, 8.36], [3.254, 2.562, 0.608], [0.345, 7.591, 8.879], [9.877, 8.722, 0.905], [9.661, 7.474, 5.944], [3.233, 10.367, 5.368], [6.049, 8.376, 6.865], [6.746, 2.919, 4.821], [6.604, 3.743, 1.344], [4.752, 8.095, 3.519], [5.212, 6.604, 0.227], [9.957, 10.833, 9.314], [5.606, 0.876, 10.643], [10.918, 10.089, 4.286], [1.788, 6.952, 4.37], [1.206, 10.966, 1.355], [6.949, 9.543, 1.06], [8.414, 5.599, 10.21], [0.232, 4.539, 6.624], [5.335, 0.702, 2.91], [0.286, 2.772, 9.62], [4.593, 5.236, 5.993], [2.215, 7.635, 0.874]], "W": [[10.066, 2.26, 3.339], [3.632, 9.596, 9.595], [2.851, 5.042, 9.064], [7.917, 6.875, 2.765]], "Zn": [[5.519, 0.727, 7.439], [4.059, 4.616, 3.122], [2.913, 2.349, 5.495], [7.841, 5.376, 7.002], [0.315, 1.236, 6.863]]}}, "structure_relaxed_by_dft": {"cubic_cell_side_angstrom": 10.95, "positions_angstrom": {"O": [[3.772, 0.842, 6.637], [9.796, 6.29, 9.046], [1.256, 6.488, 2.435], [5.219, 2.818, 0.054], [0.317, 9.311, 2.366], [4.566, 9.244, 8.102], [1.966, 9.256, 8.929], [2.773, 8.705, 4.005], [3.584, 0.733, 3.984], [6.751, 10.183, 6.983], [10.045, 3.129, 7.747], [6.549, 1.316, 8.954], [0.442, 7.766, 10.87], [5.503, 9.683, 2.629], [0.67, 0.958, 8.733], [0.541, 0.851, 3.092], [9.205, 1.837, 1.892], [2.148, 5.68, 0.085], [6.778, 6.652, 9.945], [3.925, 7.271, 1.852], [6.503, 4.715, 5.64], [6.734, 0.62, 1.303], [9.18, 6.887, 3.947], [4.866, 9.068, 5.353], [5.884, 2.748, 2.916], [6.559, 7.321, 3.979], [9.472, 5.335, 5.953], [0.018, 3.76, 2.96], [10.708, 4.1, 0.001], [3.9, 6.248, 4.305], [8.632, 3.041, 4.253], [10.184, 9.101, 8.293], [8.084, 3.875, 0.177], [0.306, 6.879, 6.958], [5.49, 9.795, 10.603], [2.641, 3.738, 2.093], [8.419, 9.478, 10.602], [0.294, 8.124, 4.797], [1.705, 5.247, 5.347], [3.56, 4.329, 7.448], [2.242, 6.649, 8.632], [1.369, 1.768, 0.506], [1.016, 2.708, 5.82], [4.969, 6.714, 7.129], [6.486, 7.558, 1.451], [3.812, 7.829, 10.345], [2.524, 3.302, 9.868], [6.679, 0.824, 4.43], [1.067, 4.384, 8.422], [1.248, 10.634, 5.688], [4.015, 0.903, 1.331], [9.195, 0.614, 7.448], [9.147, 9.383, 5.293], [4.444, 5.24, 9.825], [10.707, 10.42, 0.135], [3.744, 0.465, 9.654], [7.663, 4.34, 8.575], [4.336, 3.514, 4.845], [9.304, 1.694, 9.902], [9.027, 6.737, 1.079], [5.143, 5.04, 1.531], [7.159, 2.015, 6.567], [8.43, 8.935, 2.358], [2.578, 9.615, 0.645], [9.696, 0.792, 4.695], [7.765, 7.341, 6.796], [7.556, 5.081, 2.625]], "Sn": [[8.099, 0.11, 5.821], [0.955, 4.702, 1.433], [8.21, 2.426, 8.338], [3.231, 2.57, 0.601], [0.374, 7.571, 8.812], [9.859, 8.687, 0.896], [9.614, 7.449, 5.93], [3.22, 10.31, 5.391], [6.017, 8.342, 6.893], [6.685, 2.917, 4.813], [6.589, 3.711, 1.331], [4.739, 8.062, 3.522], [5.214, 6.578, 0.204], [9.893, 10.777, 9.274], [5.559, 0.869, 10.596], [10.864, 10.043, 4.264], [1.78, 6.921, 4.36], [1.232, 10.94, 1.347], [6.928, 9.512, 1.058], [8.422, 5.575, 10.164], [0.228, 4.511, 6.587], [5.292, 0.697, 2.914], [0.282, 2.755, 9.568], [4.565, 5.208, 5.971], [2.222, 7.585, 0.869]], "W": [[10.008, 2.251, 3.33], [3.577, 9.56, 9.576], [2.86, 5.007, 9.013], [7.895, 6.836, 2.751]], "Zn": [[5.494, 0.767, 7.405], [4.048, 4.596, 3.098], [2.888, 2.336, 5.473], [7.798, 5.361, 6.988], [0.314, 1.201, 6.822]]}}, "run_times": ["melt and quench on the learned potential PET-MAD-S 1.6 (with VASP's single points, to correct its pressure), 6 runs (100 to 101 atoms): 2,093 to 4,737 s each on 16 vCPUs (AMD EPYC, Intel Xeon).", "r²SCAN+rVV10 relaxation in VASP, 6 runs (100 to 101 atoms): 953 to 7,071 s each on 16 vCPUs (AMD EPYC, Intel Xeon).", "r²SCAN response to a field in VASP, 4 runs (100 to 101 atoms): 1,787 to 3,752 s each on 16 vCPUs (AMD EPYC, Intel Xeon).", "r²SCAN+rVV10 force constants in VASP, 4 runs (100 to 101 atoms): 1,680 to 2,152 s each on 16 vCPUs (AMD EPYC).", "r²SCAN+rVV10 elastic constants in VASP, 6 runs (100 to 101 atoms): 1,962 to 3,361 s each on 16 vCPUs (AMD EPYC, Intel Xeon).", "HSE06 levels in VASP, 4 runs (100 to 101 atoms): 208 to 471 s each on 16 vCPUs (AMD EPYC).", "r²SCAN optical spectrum in VASP, 4 runs (100 to 101 atoms): 1,634 to 2,750 s each on 16 vCPUs (AMD EPYC)."]}